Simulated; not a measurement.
{"formula": "Pb2I3Br", "space_group": "P6_3mc", "property": "relaxed structure and formation energy", "method": {"name": "r²SCAN+rVV10", "program": "dft", "known_error": "On layered crystals in our tests, it missed measured formation enthalpies by 0.08 eV per atom and volumes by 1.9% on average. Its competing phases and elements may have used any of our builds. Put on one zero, their energies agreed within 0.13 meV per atom in nine of ten, but about one magnetic run in fifty ended in another state."}, "notes": ["A learned potential took the relaxation's first steps, and DFT finished it. No distortion of lower symmetry was looked for, except any that an order of spins or orbitals brings, so the crystal may be unstable against one.", "The values with spin–orbit coupling rest on a further run, with no atom moved. All the others leave it out. In our tests on four compounds of Pb, formation energies lay 0.12 eV per atom below measured enthalpies on average without the coupling, and 0.03 below with it.", "The hull is built from a list of measured and predicted phases of these elements, in the same method. Most of those were relaxed by a learned potential and then loosely by DFT, which in a few left the potential's cell as it was.", "Without spin–orbit coupling, which lowers free atoms of Tl, Pb, Bi and Po, the cohesive energy is too high.", "A label such as Pb1 counts that element's sites, in the structure's order.", "The formation energy is relative to fcc Pb, solid I₂ and solid Br₂.", "Our list of phases has no other structure of this formula, so none was compared.", "Without spin–orbit coupling, the gap in r²SCAN+rVV10 of a halide of Tl or Pb is typically about 10% too narrow.", "With spin–orbit coupling a gap in r²SCAN+rVV10 is usually too narrow, so it needn't be nearer the real one than the gap without."], "structure": {"cell": {"a": 4.531, "c": 27.295}, "sites": [["Pb", "2b", "1/3", "2/3", 0], ["Pb", "2b", "1/3", "2/3", 0.2604], ["I", "2a", 0, 0, 0.0697], ["I", "2b", "1/3", "2/3", 0.4307], ["I", "2b", "1/3", "2/3", 0.6906], ["Br", "2a", 0, 0, 0.3181]], "relaxed_in": "r²SCAN+rVV10", "before_relaxation": {"source": "a calculated one from the Open Quantum Materials Database", "space_group": "P6_3mc", "cell": {"a": 4.611, "c": 29.039}, "sites": [["Pb", "2b", "1/3", "2/3", 0], ["Pb", "2b", "1/3", "2/3", 0.2551], ["I", "2a", 0, 0, 0.0653], ["I", "2b", "1/3", "2/3", 0.4349], ["I", "2b", "1/3", "2/3", 0.6898], ["Br", "2a", 0, 0, 0.3095]]}}, "values": {"formation_energy_eV_per_atom": -0.802, "energy_above_hull_meV_per_atom": 12, "cohesive_energy_eV_per_atom": 2.81, "band_gap_eV": 2.57, "gap_is_direct": true, "least_direct_gap_eV": 2.57, "density_g_per_cm3": 5.99, "volume_Å3_per_atom": 40.45, "magnetic_order": "none", "formation_energy_with_spin_orbit_eV_per_atom": -0.713, "band_gap_with_spin_orbit_eV": 1.8, "least_direct_gap_with_spin_orbit_eV": 1.8, "dimensions_of_bonding": 2, "is_polar": true, "nearest_neighbours_Å": {"Pb–Br": 3.05, "Pb–I": 3.23}, "neighbours": {"Pb1": "6 I at 3.23 Å [PbI₆ octahedron]", "Pb2": "3 Br at 3.05 Å and 3 I at 3.24 Å [PbBr₃I₃ octahedron, angles 88 to 96°]", "I1": "3 Pb at 3.23 Å", "I2": "3 Pb at 3.23 Å", "I3": "3 Pb at 3.24 Å", "Br": "3 Pb at 3.05 Å"}, "lowest_mixture_of_other_formulas": [{"formula": "PbI2", "space_group": "P6_3mc", "share_of_atoms": 0.5, "formation_energy_eV_per_atom": -0.732, "structure_is_from": "the Materials Project"}, {"formula": "PbIBr", "space_group": "Pnma", "share_of_atoms": 0.5, "formation_energy_eV_per_atom": -0.896, "structure_is_from": "the Materials Project"}], "energy_above_that_mixture_meV_per_atom": 12}, "notes_on_the_results": {"notes": ["Through its 6 I, Pb1 shares edges with 6 Pb. Through its 3 I and 3 Br, Pb2 shares edges with 6 Pb.", "The strongest bonds, judged by their lengths, form layers, and the shortest contact between those is I–Br at 4.04 Å.", "No moments survive from a start with parallel spins.", "The band gap is direct, at Γ."]}, "run_times": {"relaxation_and_ground_state": ["The learned potential PET-MAD, first guess at the structure, which DFT may not use (12 atoms): 16 s on 4 vCPUs (AMD EPYC).", "r²SCAN+rVV10 single point, 2 runs (12 atoms, 25 k-points): 9 s and 29 s (spin-polarised) on 4 vCPUs (Intel Xeon).", "r²SCAN+rVV10 relaxation (12 atoms, 25 k-points, 7 steps): 27 s on 4 vCPUs (Intel Xeon).", "r²SCAN+rVV10 relaxation (12 atoms, 128 k-points, 2 steps): 11 s on 16 vCPUs (Intel Xeon).", "r²SCAN+rVV10 single point with band energies (12 atoms, 25 k-points, bands at 30 k-points): 8 s on 16 vCPUs (Intel Xeon).", "r²SCAN+rVV10 single point with band energies (12 atoms, 25 k-points, bands at 3 k-points): 20 s on 4 vCPUs (Intel Xeon).", "r²SCAN+rVV10+SOC single point with band energies, 2 runs (12 atoms, 25 k-points): 11 s (bands at 9 k-points) and 15 s (with a search for the band edges over many further k-points) on 16 vCPUs.", "Together these used 19 vCPU-minutes."]}}